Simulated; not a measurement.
{"material": "amorphous SiO₂/largely crystalline HfO₂ with an oxide layer of 75% Nb and 25% Lu", "family": "dipole layers between amorphous silica and largely crystalline hafnia", "design": {"dopant": "Lu", "codopant": "Nb", "share": 75}, "added_cations_1e14_per_cm2": {"Lu": 1.81, "Nb": 5.44}, "method": "Learned potentials made this structure. NEP89 quenched the two films, and PET-MAD relaxed them, and then, with every mass set to 25 u, melted the middle of the stack at 5000 K, held it at 3200 K for 4.5 ps, cooled it to 1400 K in 9 ps and then to 100 K, and relaxed it. r²SCAN at 500 eV (PAW, Γ point, dipole correction) then relaxed it for up to 12 steps, towards 0.12 eV/Å. Atoms tagged 0 stayed where the potentials put them, and those tagged 2 moved as one body. The undoped stacks' and crystalline oxides' values were calculated beforehand in the DFT code, with the same PAW files. A threshold shift is the vacuum step of a blank, which is the same stack with a layer of HfO₂, less this stack's.", "check_against_measurements": "This method missed its check: for six elements, differences between mean shifts were 0.32 V off, where 0.25 was allowed and predicting no change gives 0.44. That supports a large change's direction, and not its size. The other quantities are unchecked. No measured shift was compared for Lu. No measured shift was compared for Nb.", "limits": "There is no silicon channel, gate metal or fixed charge, and the layer was put at the interface by hand. The potentials have no explicit long-range electrostatics. PET-MAD's energies favour large dipoles more than r²SCAN's do, so it probably exaggerates differences between layers. The slab's free faces can set its gap. The melt's height is fixed by an assumed volume for each oxide, which the added thickness mostly repeats.", "note": "This is one small glass. Its step scatters from glass to glass by 0.6 to 1.2 V, depending on the layer, so only the mean of many is a prediction. A state's shares are as the DFT code divides it among the atoms, and another division would give other shares.", "zero_of_the_shifts": "The blank only adds HfO₂ to HfO₂, which should shift nothing, yet its vacuum step lies 0.26 ± 0.05 V from that of the stack with no layer, for an unknown cause. So the zero of these shifts is unsure by about that much, and those from the blank were mostly more negative than the measured ones. This layer's mean shift is negative from the blank and positive from the stack with no layer, so the calculation doesn't show which way it moves a threshold.", "threshold_shift_of_all_cells_V": {"mean": -0.07, "standard_error": 0.066, "cells": 128, "mean_from_the_stack_with_no_layer": 0.194}, "r2SCAN": {"vacuum_step_hafnia_less_silica_eV": -1.438, "slab_gap_eV": 3.299, "highest_filled_state_shares": {"Si": 0.0, "O": 0.95, "Hf": 0.05, "Nb": 0.0, "Lu": 0.0}, "lowest_empty_state_shares": {"Si": 0.0, "O": 0.31, "Hf": 0.02, "Nb": 0.67, "Lu": 0.0}, "threshold_shift_V": -0.395, "largest_force_left_eV_per_angstrom": 0.083, "dopants": {"Lu": {"effective_coordination_number": 5.83, "oxygen_bond_angstrom": 2.236, "share_of_its_oxygens_on_Si": 0.15, "share_of_its_oxygens_on_Hf": 0.62}, "Nb": {"effective_coordination_number": 4.29, "oxygen_bond_angstrom": 1.901, "share_of_its_oxygens_on_Si": 0.22, "share_of_its_oxygens_on_Hf": 0.43}}, "Si_O_Si_bridges": 45, "oxygens_on_one_Si": 6, "O_O_bonds": 0}, "structure_from_the_learned_potentials": {"cell_angstrom": [10.5, 10.5, 30.0], "elements": "Si O O O O Si O Si O O O O O O O O Si O O O O Si Si O Si Si Si Si O O O O O O O O O Si O O O Si Si O O O Si O Si Si Si Si O O Si O O O O O O O Si Si O O Si Si O Si O O Hf O O O Hf O O Hf O Hf Hf Hf O O O Hf Hf Hf O O O O O O O O O O O Hf O Hf Hf O O O Hf Hf O Hf O Hf O O O O O Hf Hf O O O O O Hf O O O O Hf Hf O Hf O O O O O O O Hf Hf Nb O O O O O O O O Nb Lu O O O O Lu O Nb Nb O O O O Nb O Nb", "tags": "11111001100110100000000001110111011111111100100110011011011010110000000121211111112121121212121212212222112111111121222221222111221221112222122211111111111111111111111111", "positions_angstrom": [[4.183, 0.375, 12.018], [9.394, 4.478, 13.221], [7.731, 1.638, 13.808], [4.262, 9.368, 12.653], [3.985, 0.152, 10.415], [8.188, 0.898, 6.94], [1.486, 5.811, 5.291], [1.384, 1.715, 13.063], [0.46, 5.29, 15.139], [5.612, 6.841, 7.288], [10.018, 4.666, 8.551], [5.883, 1.224, 15.544], [9.146, 7.21, 16.284], [2.063, 1.444, 7.911], [9.049, 9.162, 10.251], [3.98, 1.221, 5.963], [5.26, 0.381, 6.533], [0.76, 6.857, 7.607], [5.217, 0.581, 8.134], [10.128, 4.132, 6.044], [8.543, 2.496, 7.267], [6.962, 6.324, 8.086], [1.515, 7.2, 6.201], [6.756, 0.891, 6.128], [4.861, 9.972, 9.242], [1.607, 6.495, 11.23], [9.676, 2.063, 10.778], [7.136, 1.754, 12.31], [9.312, 0.175, 5.966], [1.217, 3.2, 13.685], [6.038, 4.135, 15.037], [7.67, 5.772, 11.646], [3.102, 7.544, 6.414], [1.056, 8.536, 14.522], [5.638, 1.135, 12.199], [0.4, 1.775, 11.78], [6.312, 9.492, 9.855], [0.476, 4.648, 13.63], [1.167, 10.148, 10.122], [10.288, 1.679, 9.322], [6.365, 5.609, 9.425], [6.165, 5.934, 10.995], [1.259, 4.335, 6.005], [4.125, 8.691, 8.549], [1.677, 5.591, 9.875], [7.865, 5.227, 7.221], [2.407, 1.551, 6.281], [10.486, 9.599, 12.335], [0.062, 9.137, 10.821], [0.943, 5.465, 8.428], [9.067, 4.085, 7.3], [7.791, 9.173, 9.246], [8.286, 1.278, 11.234], [0.387, 9.993, 7.83], [0.137, 9.684, 13.921], [0.399, 2.855, 17.054], [1.448, 0.438, 5.585], [9.255, 3.632, 10.797], [5.58, 7.414, 11.317], [7.754, 7.709, 8.519], [0.527, 7.604, 10.793], [8.077, 10.421, 8.285], [8.395, 4.356, 11.966], [4.342, 7.774, 12.336], [0.643, 8.482, 5.648], [5.111, 9.277, 6.209], [0.287, 9.986, 6.207], [4.492, 8.036, 7.092], [2.027, 2.975, 5.547], [0.948, 0.635, 8.832], [1.867, 4.512, 7.508], [2.986, 7.245, 11.622], [8.483, 9.698, 23.17], [3.407, 4.422, 14.199], [4.602, 9.691, 24.656], [9.062, 4.68, 18.63], [7.461, 2.674, 19.378], [6.042, 2.634, 20.826], [5.106, 4.944, 11.764], [2.479, 6.351, 18.922], [6.102, 6.233, 20.727], [5.001, 7.969, 20.684], [0.648, 0.937, 24.267], [2.418, 9.64, 19.192], [7.368, 0.949, 22.887], [6.73, 2.703, 17.338], [8.611, 4.069, 15.867], [5.9, 0.944, 24.281], [7.502, 6.271, 19.183], [3.24, 6.182, 23.176], [10.264, 9.702, 16.894], [1.793, 9.684, 24.695], [1.069, 5.626, 17.576], [4.602, 6.186, 24.658], [0.981, 9.326, 20.409], [1.795, 6.182, 24.695], [8.88, 1.48, 16.156], [7.048, 6.198, 24.709], [1.798, 2.683, 24.694], [8.79, 6.153, 20.988], [4.652, 4.442, 22.693], [0.65, 7.935, 24.272], [4.648, 0.939, 22.695], [0.65, 4.435, 24.27], [2.624, 2.586, 19.01], [3.574, 9.664, 21.036], [4.605, 2.694, 24.65], [6.558, 6.199, 17.38], [5.266, 7.81, 17.163], [10.107, 7.961, 20.618], [3.624, 4.488, 18.93], [4.981, 0.864, 20.698], [3.992, 2.499, 17.265], [10.12, 4.53, 20.547], [9.895, 0.949, 22.683], [1.422, 0.877, 18.39], [9.9, 7.943, 22.688], [4.653, 7.934, 22.698], [9.853, 9.698, 24.641], [5.899, 4.444, 24.283], [8.486, 6.198, 23.176], [3.757, 0.811, 19.115], [7.37, 7.946, 22.89], [7.048, 2.696, 24.703], [7.045, 9.696, 24.7], [3.546, 6.18, 20.946], [4.887, 4.496, 20.624], [8.75, 9.509, 21.045], [2.122, 0.934, 22.879], [9.854, 6.193, 24.649], [1.034, 3.434, 19.765], [8.484, 2.699, 23.172], [3.238, 9.685, 23.177], [6.434, 8.115, 15.485], [7.658, 9.67, 19.394], [6.363, 4.399, 19.14], [9.897, 4.446, 22.687], [2.126, 7.933, 22.886], [7.37, 4.451, 22.892], [2.122, 4.434, 22.881], [0.843, 6.284, 20.218], [9.856, 2.694, 24.643], [5.901, 7.942, 24.285], [3.238, 2.686, 23.172], [4.93, 4.991, 13.693], [3.507, 2.688, 20.898], [2.923, 1.247, 12.623], [6.325, 0.881, 19.001], [0.8, 0.673, 14.174], [4.547, 9.796, 17.086], [8.913, 0.986, 18.895], [3.918, 6.358, 17.029], [6.317, 8.081, 18.993], [10.17, 4.495, 16.864], [0.747, 7.506, 16.264], [1.147, 5.609, 12.506], [8.837, 7.911, 19.033], [6.144, 9.701, 20.87], [4.656, 6.901, 13.692], [5.198, 4.518, 17.151], [1.672, 8.11, 18.06], [8.148, 8.703, 15.87], [7.503, 2.517, 15.484], [3.822, 7.991, 19.066], [7.099, 3.386, 12.203], [7.52, 9.726, 17.293], [8.722, 3.056, 20.875], [10.166, 0.884, 17.5], [9.072, 9.564, 14.456], [5.226, 1.039, 17.237]]}, "structure_after_r2SCAN": {"cell_angstrom": [10.5, 10.5, 30.0], "elements": "Si O O O O Si O Si O O O O O O O O Si O O O O Si Si O Si Si Si Si O O O O O O O O O Si O O O Si Si O O O Si O Si Si Si Si O O Si O O O O O O O Si Si O O Si Si O Si O O Hf O O O Hf O O Hf O Hf Hf Hf O O O Hf Hf Hf O O O O O O O O O O O Hf O Hf Hf O O O Hf Hf O Hf O Hf O O O O O Hf Hf O O O O O Hf O O O O Hf Hf O Hf O O O O O O O Hf Hf Nb O O O O O O O O Nb Lu O O O O Lu O Nb Nb O O O O Nb O Nb", "tags": "11111001100110100000000001110111011111111100100110011011011010110000000121211111112121121212121212212222112111111121222221222111221221112222122211111111111111111111111111", "positions_angstrom": [[4.267, 0.318, 12.059], [9.494, 4.501, 13.273], [7.9, 1.552, 13.841], [4.349, 9.304, 12.685], [4.038, 0.133, 10.456], [8.188, 0.898, 6.94], [1.486, 5.811, 5.291], [1.467, 1.662, 13.064], [0.689, 5.234, 15.148], [5.612, 6.841, 7.288], [10.018, 4.666, 8.551], [6.202, 1.037, 15.665], [9.489, 7.076, 16.376], [2.063, 1.444, 7.911], [9.071, 9.143, 10.253], [3.98, 1.221, 5.963], [5.26, 0.381, 6.533], [0.76, 6.857, 7.607], [5.217, 0.581, 8.134], [10.128, 4.132, 6.044], [8.543, 2.496, 7.267], [6.962, 6.324, 8.086], [1.515, 7.2, 6.201], [6.756, 0.891, 6.128], [4.861, 9.972, 9.242], [1.676, 6.479, 11.226], [9.723, 2.044, 10.815], [7.218, 1.718, 12.384], [9.312, 0.175, 5.966], [1.303, 3.152, 13.68], [6.25, 4.027, 15.116], [7.749, 5.74, 11.673], [3.102, 7.544, 6.414], [1.255, 8.465, 14.468], [5.717, 1.098, 12.275], [0.455, 1.728, 11.799], [6.319, 9.482, 9.846], [0.595, 4.614, 13.635], [1.179, 10.132, 10.109], [10.3, 1.678, 9.34], [6.417, 5.603, 9.438], [6.246, 5.907, 11.013], [1.259, 4.335, 6.005], [4.125, 8.691, 8.549], [1.702, 5.587, 9.861], [7.865, 5.227, 7.221], [2.407, 1.551, 6.281], [10.53, 9.567, 12.343], [0.09, 9.113, 10.822], [0.943, 5.465, 8.428], [9.067, 4.085, 7.3], [7.804, 9.17, 9.249], [8.321, 1.276, 11.251], [0.387, 9.993, 7.83], [0.291, 9.606, 13.918], [0.663, 2.759, 17.092], [1.448, 0.438, 5.585], [9.316, 3.616, 10.858], [5.672, 7.384, 11.36], [7.754, 7.709, 8.519], [0.578, 7.586, 10.822], [8.077, 10.421, 8.285], [8.476, 4.34, 12.035], [4.419, 7.698, 12.373], [0.643, 8.482, 5.648], [5.111, 9.277, 6.209], [0.287, 9.986, 6.207], [4.492, 8.036, 7.092], [2.027, 2.975, 5.547], [0.948, 0.635, 8.832], [1.867, 4.512, 7.508], [3.067, 7.212, 11.609], [8.898, 9.543, 23.276], [3.658, 4.172, 14.126], [5.017, 9.536, 24.762], [9.423, 4.568, 18.722], [7.819, 2.523, 19.48], [6.426, 2.469, 20.927], [5.219, 4.89, 11.768], [2.808, 6.192, 18.948], [6.48, 6.078, 20.839], [5.358, 7.813, 20.784], [1.063, 0.782, 24.372], [2.805, 9.486, 19.202], [7.783, 0.794, 22.992], [7.062, 2.552, 17.423], [8.901, 3.93, 15.932], [6.315, 0.789, 24.386], [7.862, 6.127, 19.296], [3.655, 6.027, 23.281], [10.625, 9.588, 16.929], [2.208, 9.529, 24.8], [1.414, 5.504, 17.579], [5.017, 6.031, 24.763], [1.376, 9.118, 20.4], [2.21, 6.026, 24.8], [9.175, 1.335, 16.196], [7.462, 6.043, 24.814], [2.212, 2.528, 24.799], [9.176, 6.004, 21.099], [5.067, 4.286, 22.798], [1.065, 7.78, 24.377], [5.063, 0.784, 22.8], [1.064, 4.279, 24.376], [2.996, 2.444, 19.114], [3.955, 9.504, 21.114], [5.02, 2.538, 24.755], [6.913, 6.06, 17.504], [5.606, 7.649, 17.272], [10.474, 7.804, 20.718], [3.978, 4.356, 19.012], [5.359, 0.695, 20.801], [4.334, 2.354, 17.37], [10.487, 4.382, 20.638], [10.31, 0.794, 22.789], [1.786, 0.754, 18.42], [10.315, 7.788, 22.793], [5.068, 7.779, 22.804], [10.268, 9.543, 24.747], [6.314, 4.289, 24.388], [8.9, 6.042, 23.281], [4.122, 0.673, 19.218], [7.785, 7.791, 22.996], [7.463, 2.54, 24.808], [7.46, 9.54, 24.805], [3.93, 6.018, 21.064], [5.251, 4.351, 20.723], [9.152, 9.364, 21.137], [2.536, 0.779, 22.984], [10.269, 6.037, 24.754], [1.401, 3.309, 19.831], [8.898, 2.543, 23.277], [3.653, 9.53, 23.283], [6.72, 7.92, 15.563], [8.028, 9.51, 19.5], [6.725, 4.241, 19.241], [10.312, 4.291, 22.792], [2.541, 7.778, 22.991], [7.785, 4.296, 22.997], [2.537, 4.279, 22.986], [1.202, 6.138, 20.246], [10.271, 2.539, 24.749], [6.316, 7.786, 24.39], [3.653, 2.531, 23.278], [5.144, 4.872, 13.712], [3.885, 2.55, 20.998], [3.0, 1.192, 12.639], [6.689, 0.721, 19.095], [0.918, 0.607, 14.18], [4.874, 9.638, 17.239], [9.272, 0.833, 18.941], [4.285, 6.197, 17.066], [6.671, 7.934, 19.117], [10.456, 4.41, 16.914], [1.094, 7.403, 16.237], [1.248, 5.564, 12.497], [9.199, 7.755, 19.138], [6.533, 9.547, 20.984], [4.706, 6.779, 13.707], [5.555, 4.367, 17.232], [2.105, 7.986, 18.006], [8.43, 8.522, 15.945], [7.79, 2.374, 15.563], [4.172, 7.792, 19.162], [7.187, 3.365, 12.345], [7.847, 9.524, 17.391], [9.107, 2.904, 20.954], [10.516, 0.766, 17.536], [9.266, 9.445, 14.532], [5.554, 0.884, 17.359]]}, "run_times": ["melt and quench of 2 cells with the learned potential PET-MAD, 64 runs (170 atoms): 2,197 to 5,024 s each on 4 vCPUs (AMD EPYC, Intel Xeon).", "r²SCAN relaxation, 128 runs (170 atoms): 110 to 1,292 s each on 16 vCPUs (AMD EPYC, Intel Xeon).", "HSE06 single point, 4 runs (170 atoms): 473 to 808 s each on 16 vCPUs (AMD EPYC, Intel Xeon)."]}